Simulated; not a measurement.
{"formula": "Pb2SnO4", "space_group": "P4_2/mbc", "property": "relaxed structure and formation energy", "method": {"name": "r²SCAN", "program": "dft", "known_error": "On oxides and halides in our tests, it missed measured formation enthalpies by 0.07 eV per atom and volumes by 1% on average. Its competing phases and elements may have used one too. Put on one zero, their energies agreed within 0.13 meV per atom in nine of ten, but about one magnetic run in fifty ended in another state."}, "notes": ["A learned potential took the relaxation's first steps, and DFT finished it. No distortion of lower symmetry was looked for, except any that an order of spins or orbitals brings, so the crystal may be unstable against one.", "The values with spin–orbit coupling rest on a further run, with no atom moved. All the others leave it out. In our tests on four compounds of Pb, formation energies lay 0.12 eV per atom below measured enthalpies on average without the coupling, and 0.03 below with it.", "The hull is built from a list of measured and predicted phases of these elements, in the same method. Most of those were relaxed by a learned potential and then loosely by DFT, which in a few left the potential's cell as it was.", "Without spin–orbit coupling, which lowers free atoms of Tl, Pb, Bi and Po, the cohesive energy is too high.", "A label such as O1 counts that element's sites, in the structure's order.", "The formation energy is relative to fcc Pb, grey Sn and O₂ molecules.", "Our list of phases has no other structure of this formula, so none was compared.", "The gap in r²SCAN is typically 20 to 30% too narrow, by our tests.", "With spin–orbit coupling a gap in r²SCAN is usually too narrow, so it needn't be nearer the real one than the gap without."], "caution": "Some of these results are doubtful; see the notes after them.", "structure": {"cell": {"a": 8.807, "c": 6.347}, "sites": [["Pb", "8h", 0.1431, 0.1617, 0], ["Sn", "4d", 0, 0.5, 0.25], ["O", "8g", 0.335, 0.835, 0.25], ["O", "8h", 0.0962, 0.6231, 0]], "relaxed_in": "r²SCAN", "before_relaxation": {"source": "a calculated one from the Materials Project", "space_group": "P4_2/mbc", "cell": {"a": 8.802, "c": 6.358}, "sites": [["Pb", "8h", 0.1425, 0.1611, 0], ["Sn", "4d", 0, 0.5, 0.25], ["O", "8g", 0.3347, 0.8347, 0.25], ["O", "8h", 0.0961, 0.6239, 0]]}}, "values": {"formation_energy_eV_per_atom": -1.538, "energy_above_hull_meV_per_atom": 0, "cohesive_energy_eV_per_atom": 4.43, "band_gap_eV": 2.69, "gap_is_direct": false, "least_direct_gap_eV": 2.78, "density_g_per_cm3": 8.06, "volume_Å3_per_atom": 17.58, "magnetic_order": "none", "formation_energy_with_spin_orbit_eV_per_atom": -1.464, "band_gap_with_spin_orbit_eV": 2.55, "least_direct_gap_with_spin_orbit_eV": 2.61, "dimensions_of_bonding": 3, "is_polar": false, "nearest_neighbours_Å": {"Sn–O": 2.05, "Pb–O": 2.21}, "neighbours": {"Pb": "4 O (2 at 2.21, 1 at 2.32 and 1 at 2.83 Å) [PbO₃ trigonal pyramid]", "Sn": "6 O (2 at 2.05 and 4 at 2.10 Å) [SnO₆ octahedron, angles 82 to 99°]", "O1": "1 Sn at 2.05 Å and 2 Pb at 2.21 Å", "O2": "2 Sn at 2.10 Å (98° apart) and 2 Pb at 2.32 and 2.83 Å"}, "shortest_distances_of_other_pairs_Å": {"Sn–Sn": 3.17, "Pb–Sn": 3.6, "Pb–Pb": 3.8}, "lowest_mixture_of_other_formulas": [{"formula": "PbO", "space_group": "P4/nmm", "share_of_atoms": 0.571, "formation_energy_eV_per_atom": -1.248, "structure_is_from": "the Materials Project"}, {"formula": "SnO2", "space_group": "P4_2/mnm", "share_of_atoms": 0.429, "formation_energy_eV_per_atom": -1.869, "structure_is_from": "the Materials Project"}], "energy_above_that_mixture_meV_per_atom": -24}, "notes_on_the_results": {"notes": ["Through its 4 O, Pb shares edges with 2 Sn, and corners with 4 Pb (Pb–O–Pb 130°) and 2 Sn. Through its 6 O, Sn shares edges with 4 Pb and 2 Sn, and corners with 4 Pb.", "The relaxed crystal is itself among the listed phases, one from the Materials Project, and the Materials Project or the COD lists a sample in its space group.", "No moments survive from a start with parallel spins.", "The band gap is indirect, from M to Γ. The least direct gap lies at Γ.", "Its band edges weren't searched for again with spin–orbit coupling, so its gap with that may be too wide."]}, "run_times": {"relaxation_and_ground_state": ["The learned potential PET-MAD, first guess at the structure, which DFT may not use (28 atoms): 12 s on 4 vCPUs (Intel Xeon).", "r²SCAN single point, 3 runs (28 atoms): from 9 s (3×3×3 k-mesh) to 29 s (72 k-points) on 4 vCPUs, summing to 60 s.", "r²SCAN relaxation (28 atoms, 24 k-points, 5 steps): 24 s on 4 vCPUs (Intel Xeon 6975P-C).", "r²SCAN single point with band energies (28 atoms, 24 k-points, bands at 59 k-points): 12 s on 16 vCPUs (AMD EPYC).", "r²SCAN single point with band energies (28 atoms, 24 k-points, bands at 22 k-points): 52 s on 4 vCPUs (Intel Xeon Platinum 8259CL).", "r²SCAN+SOC single point with band energies (28 atoms, 3×3×3 k-mesh, bands at 11 k-points): 3 s on one H100 GPU.", "r²SCAN+SOC single point with band energies (28 atoms, 3×3×3 k-mesh, bands at 11 k-points): 24 s on 16 vCPUs (AMD EPYC).", "Together these used 19 vCPU-minutes and 3 s of an H100."]}}